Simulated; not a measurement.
{"step": "W(CH3)* + H* → W* + CH4*", "face": "tetragonal WSi₂(112)", "about": "Part of a network of reactions for the thermal atomic layer deposition of WSi2 on itself. The slab was cut from the crystal at rev-vdW-DF2's lattice (a = 3.226, c = 7.858 Å), and is 8.4 Å thick, with its lowest 57% of atoms held and Si outermost. In rev-vdW-DF2 it had the lowest surface energy of 19 endings of 9 low-index faces that aren't polar, each in its smallest cell, at chemical potentials midway between those of the film's equilibria with its two neighbouring solids. In rev-vdW-DF2's tests of this slab with Cl, CO and an adatom, a finer k-mesh than the energies' moved an energy of adsorption by up to 0.005 eV (0.3%), a wider cell (where the site was the same) by 0.04 eV (2.4%), and more held layers by 0.09 eV (5.5%), where the percentages are of those energies' mean size. Its outer atoms shift off their symmetric places, in patterns that lie within 0.02 eV a cell of one another. The film is taken to be this form of the crystal, though it may grow in another, or be amorphous.", "method": "Plane-wave PAW DFT in our DFT code. rev-vdW-DF2 made the structures and vibrations, from starts that learned potentials proposed, and r²SCAN+rVV10, optB88-vdW and RPBE are single points on those structures. optB88-vdW is close kin to rev-vdW-DF2, so their agreement shows little, and RPBE has no dispersion, so it binds large fragments too weakly. A star marks what is adsorbed. Each fragment is alone in its cell on a clean face, where a film that grows is crowded and rough. Energies are electronic, with no zero-point energy unless they say so. The slab is W24Si60, with its lowest 48 atoms held, in a cell of 1.24 nm² by 25 Å, with a dipole correction. Its k-mesh is 2×2 shifted for structures and 3×3 for energies, which are extrapolated from a Gaussian smearing of 0.2 eV. Each energy had a search for lower electronic states. rev-vdW-DF2's also tested for a magnet, and the other methods have spin only where it found one. Wavenumbers are with the slab held still, so by the reduced mass the stretch of a bond to one of its atoms is too low, by up to about half where that atom is much the lighter. Reactants and products are each at their lowest found, and apart, from runs that aren't among those timed here. Atoms count as bonded within 1.22 times the sum of their covalent radii plus 0.1 Å, and hollows of different stacking aren't told apart.", "search": "The learned potential PET-MAD began 18 scans and 40 guesses with the bonds half made, and refined the lowest, which it also tried at 24 other places. Another learned potential climbed from 32 copies of the lowest tops. DFT tried 1 of the lowest paths, and a lower one may exist. Moves between sites and conformers are taken to be faster than the step. One calculator jumped between all these structures, which is the likely cause of any warning on its trajectory's energy.", "known_errors": ["Against 15 barriers of small molecules on Ru, Rh, Ir and NiAl, derived from measurements (three are those of functionals that match molecular beams, one of them RPBE), the mean absolute error was 0.41 eV (46% of the mean size) in rev-vdW-DF2, 0.50 (55%) in r²SCAN+rVV10, 0.35 (39%) in optB88-vdW and 0.16 (18%) in RPBE. On average rev-vdW-DF2 put the 7 from the gas 0.56 eV (77%) too low, the 5 splittings on the surface 0.29 eV (31%) too low and the 3 recombinations 0.28 eV (22%) too high. In rev-vdW-DF2, 29 differences between them of over 0.2 eV (0.87 on average) were 58% off, and 86% had the right sign. So rev-vdW-DF2 missed our pass mark (0.2 eV and 25%, with differences under 50% off and 85% right in sign). RPBE met it. Trends between faces are barely tested. No measured case had a halogen, a precursor or a large ligand, or was on Mo or a silicide.", "In all 26 whole reactions that were checked against tabulated enthalpies (of metal halides, carbonyls and RuO₄), all four methods put the way from the gaseous precursor to the film too far uphill, by a mean 1.6 to 1.9 eV a molecule (47% to 57% of the mean size). Their spread doesn't show this error, and how it's shared among the steps is unknown.", "A random 162 steps were searched again on PET-MAD alone, about three times as hard and from another seed. In rev-vdW-DF2 its top was over 0.1 eV lower (about 14% of a typical barrier) in 24, and that much higher in 11. Only 10 of the lower ones were converged saddles that lead to the products, and those were at most 0.5 eV lower.", "As a test of the program alone, VASP made r²SCAN+rVV10 single points on the same structures for 1099 steps of smaller fragments without spin. Its barriers differed from our DFT code's by a mean 0.004 eV (0.6% of their mean size), and by at most 0.03."], "outcome": "On the lowest proposed path DFT couldn't converge this step's saddle, so the barrier is only an estimate, which may be too high or too low. The top is no stationary point: DFT relaxed it with its reacting coordinates held where PET-MAD's path was highest, and with springs on any other bond within the adsorbate that was about to part. Its distances from the slab were held too, as a first relaxation slid away from that point or was otherwise unsound. ", "reaction_energy_eV": {"rev-vdW-DF2": 0.89, "r²SCAN+rVV10": 1.1, "optB88-vdW": 0.88, "RPBE": 0.85, "range": "0.25 eV, 27% of their mean size (0.22 eV without RPBE)", "signs": "agree"}, "in_rev-vdW-DF2": {"apart": {"W(CH3)*": "W to 5 Si and 2 W", "H*": "H to 1 Si", "W*": "W to 5 Si and 2 W", "CH4*": "no bond to the slab"}, "at_the_top": {"bonds_to_the_slab_Å": {"W1–Si(s)": [2.47, 2.5, 2.5, 2.57, 2.61], "W1–W(s)": [3.18, 3.4]}, "own_bonds_Å": {"W1–C2": 2.27, "C2–H3": 1.1, "C2–H4": 1.1, "C2–H5": 1.11, "W1–H6": 1.74}, "bader_charge_e": 0.09, "bader_charges_e": {"W1": 0.45, "C2": -0.28, "H3": 0.03, "H4": 0.02, "H5": 0.02, "H6": -0.14}, "work_function_eV": {"clean": 4.63, "with_it": 4.42}, "d_band_centre_of_the_bonded_atoms_when_clean_eV": -0.31, "largest_move_of_a_slab_atom_Å": 0.24, "wavenumbers_cm-1": "844i 182i 14 84 121 139 144 193 455 792 863 1194 1392 1405 1888 2887 2971 3011", "structure_Å": "W1 0.00 0.00 0.78; C2 -0.07 0.80 2.90; H3 -0.77 0.36 3.63; H4 0.91 0.86 3.39; H5 -0.41 1.83 2.69; H6 0.31 -0.61 2.38; Si(s) -0.06 0.17 -1.83; W(s) -0.84 2.63 -1.21; W(s) 2.40 -0.62 -1.21; Si(s) 1.49 1.69 -0.31; Si(s) -1.63 -1.51 -0.50; Si(s) -2.23 0.86 0.05; Si(s) 0.80 -2.22 0.06"}}, "run_times": ["a search for a fragment's poses with the learned potential PET-MAD (89 atoms): 233 s on 16 vCPUs (AMD EPYC).", "a search for a step's saddles with the learned potential PET-MAD (90 atoms): 2,021 s on 16 vCPUs (AMD EPYC).", "rev-vdW-DF2 search for a saddle and its ends in our DFT code, with the learned potential PET-MAD choosing the steps (90 atoms): 3,871 s on 16 vCPUs (AMD EPYC).", "rev-vdW-DF2 relaxation of a slab in our DFT code (84 atoms): 26 s on 16 vCPUs (AMD EPYC).", "rev-vdW-DF2 single point on a slab in our DFT code, with a search for lower electronic states, 3 runs (84 to 90 atoms): 16 to 323 s each on 16 vCPUs (AMD EPYC).", "r²SCAN+rVV10 single point on a slab in our DFT code, with a search for lower electronic states, 2 runs (84 to 90 atoms): 82 to 469 s each on 16 vCPUs (AMD EPYC, Intel Xeon).", "optB88-vdW single point on a slab in our DFT code, with a search for lower electronic states, 2 runs (84 to 90 atoms): 29 to 52 s each on 16 vCPUs (AMD EPYC).", "RPBE single point on a slab in our DFT code, with a search for lower electronic states, 2 runs (84 to 90 atoms): 19 to 39 s each on 16 vCPUs (AMD EPYC).", "searches for saddles and their ends with a learned potential, and not DFT (90 atoms): 28 s on one shared H100.", "rev-vdW-DF2 relaxation of a held top in our DFT code, with the learned potential PET-MAD choosing the steps (90 atoms): 95 s on 16 vCPUs (AMD EPYC).", "rev-vdW-DF2 force constants of an adsorbate by finite differences in our DFT code (90 atoms): 600 s on 16 vCPUs (AMD EPYC)."]}